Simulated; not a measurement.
{"formula": "CuNb3O8", "space_group": "P2_1/c", "property": "a calculation that gave no result", "of": "the paramagnet's gap, local moments and mass enhancement, from its d electrons' repulsion", "method": {"name": "DFT+DMFT, starting from the crystal as relaxed in r²SCAN", "program": "Quantum ESPRESSO 7.5", "settings": {"double_counting": "following", "kelvin": 600, "anion_u": true}, "in_general": "Dynamical mean-field theory solves open d shells' density–density repulsion by quantum Monte Carlo, without magnetic order, spin–orbit coupling or correlations between atoms. It starts from DFT, with a fixed U lowering anions' p levels. U is from linear response (±0.5 eV), and J 70% of the atom's. Gaps are mostly within 1 eV of measurement (Fe₂O₃'s is nearly doubled), γ within about threefold. Some Mott insulators stay metallic. Its bands are r²SCAN's, or PBEsol's if that loop fails, lets a d count run away or loses a high spin. In our tests its gaps on r²SCAN's and PBEsol's bands differed by up to about 0.8 eV, either way. On r²SCAN's its γ was lower in 9 of 10 metals, typically by 15%, and so further below measurement in 8. On r²SCAN's bands over a third of the high-spin oxides of Mn, Fe and Co didn't settle, and so got no values. On PBEsol's, the fluoride MnF₂'s gap is 2 to 4 eV too narrow. Quantum ESPRESSO gives the bands and U. TRIQS gives the orbitals and lattice sums, and w2dynamics the Monte Carlo, which TRIQS repeats. Our own scripts run the loop, fit the self-energy, and derive gaps, masses and γ."}, "notes": ["Its times may leave out other runs that it had begun."], "structure": {"cell": {"a": 7.523, "b": 5.047, "c": 15.314, "beta": 107.35}, "sites": [["Cu", "4e", 0.2409, 0.244, 0.0801], ["Nb", "4e", 0.0164, 0.7448, 0.1645], ["Nb", "4e", 0.2478, 0.7494, 0.4242], ["Nb", "4e", 0.4911, 0.2378, 0.3324], ["O", "4e", 0.0032, 0.0692, 0.0987], ["O", "4e", 0.0849, 0.581, 0.7844], ["O", "4e", 0.1475, 0.0734, 0.4527], ["O", "4e", 0.2349, 0.6025, 0.1549], ["O", "4e", 0.2782, 0.0781, 0.8452], ["O", "4e", 0.3507, 0.6028, 0.5387], ["O", "4e", 0.416, 0.0724, 0.2182], ["O", "4e", 0.4585, 0.5737, 0.8995]], "relaxed_in": "r²SCAN", "starting_structure": "a calculated one from the Materials Project"}, "notes_on_the_results": {"notes": ["In PBEsol without spin, the d shells of Cu, Nb1, Nb2 and Nb3 have under 0.25 states in the nearest 1.5 eV of the filled bands or of the empty ones. That is this method's cut-off, so it finds no open shell to correlate."]}, "run_times": {"this_calculation": ["Quantum ESPRESSO, PBEsol ground state with its orbital projections (48 atoms): 3.9 min on 16 vCPUs (AMD EPYC)."]}}